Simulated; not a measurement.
{"material": "amorphous As₄₃Te₅₇", "family": "selector and phase-change alloys", "design": {"base": "Te", "second": "As", "second_percent": 43, "third": null, "third_percent": 0, "fourth": null, "fourth_percent": 0}, "nominal_atomic_percent": {"As": 43.0, "Te": 57.0}, "method": "One cell of this glass, which learned potentials quenched from the melt and DFT then relaxed. One cell's values scatter about the glass's. The melts were cooled under a load, which was chosen to bring six trial glasses near their measured densities. So fast a quench leaves more disorder than a real glass has, and the composition may really crystallise or unmix. VASP then calculated the cells in r²SCAN+rVV10 at one k-point, without spin. A cell counts as relaxed if no force is over 0.15 eV/Å. A learned potential proposes how the ions follow a strain or a field, and directions in which it slides are pinned. That can leave one cell's modulus a fifth too high. The moduli are Voigt's averages, an upper bound. Neighbours are counted within 0.4 Å of the sum of their covalent radii but not across four-membered rings, and their means are over the atoms. The mean bond length averages each kind of bond's median. The formation energy is from the elements' crystals and molecules, whose runs had their own cutoff and k-meshes, with no correction. The electrons' responses are plain r²SCAN's. The spectrum is of independent electrons on a finer mesh, with the empty bands raised by HSE06's shift. Tauc's line is fitted where α is 100,000 to 400,000 per cm. The index is at 1550 nm, from that spectrum alone. The index leaves out the defects' absorption, below the Tauc gap or under 0.25 eV in r²SCAN. A nearly gapless cell's index can be a fifth from the others'.", "check_against_measurements": {"summary": "Against measurements on chalcogenide films and glasses, this method's mean error, and its root-mean-square error in a change, were: density 3% low and 4% (32 cases, and 1 with no value); Young's modulus 14% low and 20% (32 cases); index 7% high and 11% (18 cases); dielectric constant κ 4% high and 24% (8 cases, and 2 with no value); Tauc gap 22% low and 29% (27 cases). Over amorphous materials of all sorts, they were 1% high and 2% for 50 bond lengths, and 1% high and 13% for 53 coordination numbers. Between like materials the Tauc gap did no better than predicting no change. There were too few cases to judge dielectric constant κ. No formation energy or thermal conductivity was compared.", "properties": {"density": {"bar": "met", "least_change_taken_as_resolved": "10%"}, "Young's modulus": {"bar": "missed, with an error in a change of 20%, against a bar of 13% and 44% for predicting no change", "least_change_taken_as_resolved": "22%"}, "refractive index": {"bar": "missed, with an error in a change of 11%, against a bar of 3.5% and 22% for predicting no change", "least_change_taken_as_resolved": "13%"}, "mean bond length": {"bar": "missed, with an error in a change of 2.7% among films, against a bar of 2% and 22% for predicting no change", "least_change_taken_as_resolved": "4%"}, "mean coordination number": {"bar": "missed, with an error in a change of 13% (15% among films), against a bar of 10% and 69% for predicting no change", "least_change_taken_as_resolved": "17%"}}, "failed": {"Tauc gap, between like materials": "an error in a change of 29%, against a bar of 9% and 24% for predicting no change"}}, "atoms_in_the_cell": {"As": 42, "Te": 56}, "density_g_per_cm3": 5.377, "youngs_modulus_gpa": 18.502, "mean_coordination": 2.51, "mean_bond_length_angstrom": 2.661, "formation_energy_ev_per_atom": 0.117, "refractive_index": 4.549, "tauc_gap_ev": 0.597, "bulk_modulus_gpa": 14.659, "shear_modulus_gpa": 7.173, "electronic_dielectric_constant": 16.517, "hse06_gap_between_levels_at_gamma_ev": 0.762, "failures": [], "structure_from_the_learned_potential": {"cubic_cell_side_angstrom": 14.534, "positions_angstrom": {"As": [[3.63, 2.118, 1.954], [14.167, 5.937, 2.306], [9.862, 9.471, 1.018], [11.868, 7.959, 1.249], [4.152, 4.384, 10.191], [12.757, 1.489, 13.115], [10.792, 1.135, 11.639], [2.421, 10.774, 6.816], [4.653, 13.071, 0.109], [0.576, 8.908, 13.704], [5.359, 6.263, 3.839], [9.274, 8.563, 3.258], [13.348, 2.547, 3.916], [3.116, 0.081, 13.467], [5.206, 11.824, 8.775], [5.522, 13.531, 10.543], [2.678, 5.592, 6.199], [9.557, 3.387, 7.125], [13.909, 4.203, 10.394], [13.605, 0.175, 3.322], [3.221, 12.915, 7.786], [12.54, 10.998, 14.358], [11.676, 8.317, 3.702], [2.651, 6.328, 9.889], [11.976, 3.928, 7.303], [13.934, 5.436, 4.708], [5.553, 5.24, 8.27], [3.429, 13.464, 2.262], [8.575, 10.067, 9.495], [8.254, 1.466, 10.005], [9.034, 10.499, 4.789], [10.616, 9.439, 6.43], [2.497, 12.208, 11.495], [3.933, 3.805, 0.132], [13.828, 9.474, 1.246], [0.142, 11.744, 11.988], [1.952, 0.561, 1.074], [3.842, 7.034, 7.832], [10.825, 11.705, 1.456], [2.73, 2.654, 9.165], [0.308, 10.732, 8.144], [13.825, 13.723, 10.739]], "Te": [[6.849, 5.175, 12.692], [7.579, 3.827, 1.231], [6.639, 6.98, 10.547], [12.806, 2.137, 9.153], [4.598, 9.894, 4.131], [6.284, 3.802, 4.121], [1.389, 2.156, 11.424], [13.516, 7.955, 8.157], [7.283, 0.44, 2.162], [4.569, 3.455, 6.411], [9.239, 7.847, 8.034], [3.526, 10.928, 13.613], [12.372, 9.326, 10.54], [6.76, 9.472, 6.001], [14.018, 13.232, 8.165], [1.378, 0.246, 4.849], [7.95, 0.576, 4.827], [7.952, 12.443, 13.607], [2.11, 2.879, 3.978], [9.709, 4.825, 12.585], [11.33, 13.106, 11.388], [9.515, 9.278, 11.843], [6.254, 6.644, 1.403], [5.052, 1.885, 13.313], [2.057, 11.216, 2.377], [13.899, 3.428, 1.524], [9.977, 5.166, 0.875], [11.318, 5.755, 4.724], [14.226, 13.013, 14.262], [4.149, 7.889, 11.42], [11.29, 1.284, 0.732], [0.54, 7.657, 5.583], [10.681, 2.495, 4.223], [7.283, 6.708, 5.575], [12.686, 4.126, 12.804], [10.615, 11.331, 8.323], [2.179, 10.034, 9.961], [11.905, 5.768, 9.204], [0.829, 11.586, 4.884], [9.005, 0.937, 13.685], [5.809, 9.523, 1.655], [6.907, 9.888, 12.862], [13.347, 7.467, 12.38], [1.863, 4.451, 13.101], [2.555, 7.265, 14.477], [4.524, 13.786, 5.686], [1.014, 3.999, 7.551], [6.855, 12.787, 6.909], [8.091, 12.968, 10.612], [5.753, 1.239, 9.161], [12.024, 11.269, 3.712], [2.194, 6.42, 2.586], [9.69, 0.838, 7.837], [7.398, 12.189, 2.023], [8.629, 4.13, 9.55], [11.289, 14.256, 4.566]]}}, "structure_relaxed_by_dft": {"cubic_cell_side_angstrom": 14.703, "positions_angstrom": {"As": [[3.84, 2.077, 1.887], [14.273, 6.381, 2.573], [9.856, 9.792, 1.035], [11.872, 8.229, 1.1], [4.267, 4.171, 10.251], [13.11, 1.774, 13.179], [11.216, 1.37, 11.653], [2.546, 10.967, 6.794], [4.577, 12.832, 0.459], [0.354, 9.129, 13.623], [5.103, 6.125, 3.993], [9.431, 8.662, 3.226], [13.446, 2.889, 4.014], [3.3, 14.425, 13.72], [5.299, 11.901, 8.734], [5.665, 13.471, 10.631], [2.713, 5.797, 6.382], [9.616, 3.588, 7.024], [13.754, 4.384, 10.512], [14.221, 0.617, 3.437], [3.286, 13.1, 7.875], [12.586, 11.332, 14.519], [11.9, 8.592, 3.527], [2.559, 6.007, 10.018], [12.014, 4.23, 7.333], [14.341, 5.666, 4.923], [5.621, 5.303, 8.383], [3.205, 13.522, 2.451], [8.57, 10.779, 9.673], [8.296, 1.632, 9.917], [8.986, 10.472, 4.899], [10.652, 9.506, 6.518], [2.66, 11.878, 11.863], [4.196, 3.511, 14.575], [13.878, 9.665, 1.064], [0.199, 11.73, 12.171], [2.074, 0.592, 1.016], [3.826, 7.086, 8.148], [10.931, 11.982, 1.571], [2.846, 2.569, 8.962], [0.805, 10.813, 8.531], [14.251, 13.761, 10.792]], "Te": [[6.842, 5.391, 12.463], [7.97, 3.444, 1.195], [6.56, 7.653, 10.903], [12.716, 2.12, 9.572], [4.826, 9.803, 4.192], [6.381, 3.745, 4.35], [1.75, 1.592, 11.19], [13.992, 8.657, 8.086], [6.539, 0.136, 2.583], [4.976, 3.318, 6.75], [9.277, 7.775, 7.898], [3.512, 10.668, 14.062], [12.467, 9.82, 10.25], [6.881, 9.275, 6.141], [14.249, 13.146, 8.24], [1.587, 0.909, 5.169], [8.053, 0.611, 4.909], [8.023, 12.676, 13.992], [2.252, 3.19, 3.732], [9.714, 5.068, 12.593], [11.675, 13.502, 11.403], [9.678, 9.625, 11.78], [5.744, 6.506, 1.49], [5.313, 1.43, 13.51], [1.767, 11.348, 2.556], [13.51, 4.02, 1.689], [9.747, 5.482, 0.625], [11.805, 6.088, 5.415], [14.49, 13.161, 14.325], [3.915, 7.511, 11.963], [11.805, 1.135, 0.674], [1.102, 7.821, 5.638], [10.787, 2.181, 4.23], [7.273, 6.544, 5.463], [12.753, 4.393, 13.003], [10.595, 11.603, 8.186], [2.507, 9.569, 10.5], [11.959, 5.966, 9.293], [0.712, 11.754, 5.073], [9.183, 1.184, 14.648], [6.134, 9.377, 1.824], [7.111, 10.157, 12.872], [13.215, 7.913, 12.196], [1.968, 3.578, 13.092], [1.254, 6.648, 14.145], [4.542, 14.038, 5.754], [1.043, 4.298, 7.906], [6.932, 12.995, 6.891], [8.291, 13.218, 10.735], [5.772, 1.072, 9.279], [12.096, 11.291, 3.809], [2.199, 6.564, 2.042], [9.681, 1.047, 7.709], [7.598, 12.299, 2.106], [8.581, 4.195, 9.417], [12.106, 14.44, 4.761]]}}, "run_times": ["melt and quench on a learned NEP in LAMMPS, and an anneal on PET-MAD-S 1.6, 6 runs (98 to 102 atoms): 729 to 1,233 s each on 4 vCPUs (AMD EPYC, Intel Xeon).", "r²SCAN+rVV10 relaxation in VASP, 6 runs (98 to 102 atoms): 790 to 4,372 s each on 16 vCPUs (AMD EPYC, Intel Xeon).", "r²SCAN response to a field in VASP, with no result, 2 runs: 109 to 7,021 s each on 16 vCPUs (AMD EPYC).", "r²SCAN+rVV10 elastic constants in VASP, 6 runs (98 to 102 atoms): 872 to 1,574 s each on 16 vCPUs (AMD EPYC).", "HSE06 levels in VASP, 4 runs (98 to 102 atoms): 179 to 279 s each on 16 vCPUs (AMD EPYC, Intel Xeon).", "r²SCAN optical spectrum in VASP, 4 runs (98 to 102 atoms): 522 to 1,935 s each on 16 vCPUs (AMD EPYC, Intel Xeon).", "r²SCAN response to a field in VASP, 2 runs (98 to 102 atoms): 3,325 to 4,413 s each on 16 vCPUs (AMD EPYC).", "r²SCAN+rVV10 force constants in VASP, 2 runs (98 to 102 atoms): 863 to 988 s each on 16 vCPUs (AMD EPYC, Intel Xeon)."]}